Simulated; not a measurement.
{"formula": "CeVO4", "space_group": "I4_1/amd", "property": "a calculation that gave no result", "of": "relaxed structure and ground state", "method": {"name": "AM05", "program": "VASP 6.6.1", "in_general": "The crystal is relaxed with density functional theory in VASP, a plane-wave PAW code, using AM05, a GGA functional, with spin. DFT starts from a learned potential's guess (PET-MAD or PET-OMat) where that lies near the starting structure, and from the starting structure too where the guess goes far. A few collinear magnetic orders are tried wherever a moment survives, and the relaxation keeps the starting symmetry unless such an order lowers it. All this is at 0 K, for perfectly ordered crystals, without zero-point energy, spin–orbit coupling, a Hubbard U or long-range dispersion forces. VASP gives the energies, forces and stresses, and our own optimiser moves the atoms and the cell, with the stress corrected for the finite cutoff."}, "notes": ["Its times may leave out other runs that it had begun."], "structure": {"relaxed_in": null, "starting_structure": "a measured one from the Crystallography Open Database", "before_relaxation": {"space_group": "I4_1/amd", "origin_choice": 2, "cell": {"a": 7.383, "c": 6.485}, "sites": [["Ce", "4a", 0, 0.75, 0.125], ["V", "4b", 0, 0.25, 0.375], ["O", "16h", 0, 0.0717, 0.2066]]}}, "notes_on_the_results": {"notes": ["The electrons settled in another state when the bands were calculated."]}, "run_times": {"this_calculation": ["VASP, AM05 single point, 15 runs (12 atoms): from 59 s (45 k-points, spin-polarised, light settings) to 18 min (72 k-points, spin-polarised, light settings) on 16 vCPUs, summing to 53 min.", "VASP, AM05 single point, 9 runs (24 atoms, spin-polarised): from 12 min (36 k-points, light settings) to 63 min (64 k-points, light settings) on 32 vCPUs, summing to 6.3 h.", "The learned potential PET-OMat, finite-difference Hessian to precondition DFT's relaxation, 4 runs: from 10 s to 10 s (both of those: 12 atoms) on 4 vCPUs, summing to 40 s.", "VASP, AM05 relaxation, 3 runs (12 atoms, spin-polarised): from 7.2 min (5×5×5 k-mesh, 4 steps) to 8.5 min (256 k-points, 3 steps) on 16 vCPUs, summing to 23 min.", "VASP, AM05 relaxation (24 atoms, 128 k-points, spin-polarised, 3 steps): 40 min on 32 vCPUs (AMD EPYC).", "VASP, AM05 single point with band energies, 3 runs (12 atoms, 256 k-points, bands at 117 k-points, spin-polarised): 6.5 to 6.9 min each on 16 vCPUs (Intel Xeon), summing to 20 min.", "Together these used 249 vCPU-hours."]}}